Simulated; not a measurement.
{"formula": "PtS", "space_group": "P4_2/mmc", "property": "Seebeck coefficient against doping and temperature", "of": {"carriers": "holes"}, "method": {"name": "Boltzmann equation at a constant relaxation time, on HSE06's bands with spin–orbit coupling, as our own script fitted them to its levels and r²SCAN's", "program": "The DFT code and BoltzTraP2 26.3.1", "known_error": "In our tests on 16 doped crystals with gaps under 1 eV in r²SCAN, it missed 66 measured coefficients by 20 μV/K in the median, and nine in ten by under 70."}, "notes": ["BoltzTraP2 interpolated the bands from 347 k-points that symmetry leaves distinct, and misses further points near the edges by about 1 meV.", "Each mass is that of one parabolic band with as many holes and the same conductivity or Seebeck coefficient.", "The values without an axis are for grains of all orientations side by side.", "While one sign of carrier conducts, the coefficient depends on how the relaxation time changes with energy, and not on its length. The second set of values has scattering in proportion to the density of states, which in doped crystals missed measurements by more, nearly always falling short, and sometimes had the wrong sign.", "Doping only moves the Fermi level in the static crystal's bands, which is crude at 10²¹ per cm³. Phonon drag and polarons are left out, and whether the crystal can be so doped or so heated isn't calculated."], "caution": "Some of these results are doubtful; see the notes after them.", "structure": {"cell": {"a": 3.495, "c": 6.112}, "sites": [["Pt", "2c", 0, 0.5, 0], ["S", "2e", 0, 0, 0.25]], "relaxed_in": "r²SCAN", "starting_structure": "a measured one from the Crystallography Open Database"}, "values": {"net_doping_per_cm3": [1e+18, 1e+19, 1e+20, 1e+21], "seebeck_coefficient_microvolt_per_K": {"300 K": [463, 271, 128, 72], "600 K": [622, 427, 252, 128], "900 K": [720, 523, 333, 174]}, "seebeck_coefficient_with_scattering_by_density_of_states_microvolt_per_K": {"300 K": [389, 197, 40, 33], "600 K": [499, 302, 124, 49], "900 K": [581, 384, 197, 76]}, "seebeck_coefficient_by_axis_microvolt_per_K": {"a": {"300 K": [460, 268, 125, 70], "600 K": [617, 421, 247, 126], "900 K": [715, 518, 328, 171]}, "c": {"300 K": [500, 310, 170, 80], "600 K": [676, 479, 296, 139], "900 K": [758, 563, 369, 194]}}, "conductivity_over_relaxation_time_1e18_per_ohm_m_s": {"300 K": [0.047, 0.46, 3.7, 29], "600 K": [0.035, 0.35, 3.3, 28], "900 K": [0.03, 0.3, 2.9, 26]}, "conductivity_over_relaxation_time_by_axis_1e18_per_ohm_m_s": {"a": {"300 K": [0.066, 0.64, 5.2, 37], "600 K": [0.048, 0.48, 4.4, 36], "900 K": [0.04, 0.4, 3.9, 34]}, "c": {"300 K": [0.0087, 0.087, 0.92, 12], "600 K": [0.0099, 0.099, 1.0, 11], "900 K": [0.011, 0.11, 1.1, 11]}}, "undoped_seebeck_coefficient_microvolt_per_K": {"900 K": -365}, "undoped_seebeck_coefficient_with_scattering_by_density_of_states_microvolt_per_K": {"900 K": -461}, "undoped_seebeck_coefficient_by_axis_microvolt_per_K": {"a": {"900 K": -99}, "c": {"900 K": -821}}, "undoped_conductivity_over_relaxation_time_1e18_per_ohm_m_s": {"900 K": 0.0012}, "undoped_conductivity_over_relaxation_time_by_axis_1e18_per_ohm_m_s": {"a": {"900 K": 0.0011}, "c": {"900 K": 0.0013}}, "undoped_carriers_of_each_sign_per_cm3": {"900 K": 1.2e+16}, "fermi_level_below_the_valence_band_top_eV": {"300 K": [-0.07, -0.01, 0.08, 0.23], "600 K": [-0.22, -0.1, 0.03, 0.21], "900 K": [-0.41, -0.23, -0.05, 0.18]}, "conductivity_mass_in_electron_masses": {"300 K": [0.6, 0.62, 0.75, 0.98], "600 K": [0.79, 0.8, 0.86, 1.0], "900 K": [0.93, 0.94, 0.96, 1.1]}, "seebeck_mass_in_electron_masses": {"300 K": [0.79, 0.8, 1.1, 2.5], "600 K": [1.4, 1.4, 1.6, 2.5], "900 K": [1.9, 1.9, 2.1, 2.6]}, "highest_power_factor_over_relaxation_time_1e10_W_per_m_K2_s": {"300 K": 15, "600 K": 45, "900 K": 80}, "doping_at_that_power_factor_per_cm3": {"300 K": 9e+20, "600 K": 1e+21, "900 K": 1e+21}, "seebeck_coefficient_at_that_power_factor_microvolt_per_K": {"300 K": 76, "600 K": 128, "900 K": 174}, "with_a_coefficient_of_at_least_100_microvolt_per_K": {"highest_power_factor_over_relaxation_time_1e10_W_per_m_K2_s": {"300 K": 12}, "doping_at_that_power_factor_per_cm3": {"300 K": 4e+20}, "seebeck_coefficient_at_that_power_factor_microvolt_per_K": {"300 K": 101}}, "gap_of_these_bands_eV": 1.48}, "ground_state": {"method": "r²SCAN", "program": "dft", "energy_above_hull_meV_per_atom": 0, "magnetic_order": "none"}, "notes_on_the_results": {"notes": ["The bands are r²SCAN's, corrected by a fit to HSE06's own levels at 67 k-points. Near the edges the fit misses a point that is left out of it by about 5 meV, on average.", "The bands have a gap of 1.48 eV, against a gap of 0.70 eV in r²SCAN with spin–orbit coupling.", "Within 0.3 eV of their top, the valence bands have maxima at M (one valley). Valleys with a barrier of under 15 meV between them count as one.", "The undoped values hang on the gap, and the coefficient above all on the assumption that electrons and holes have the same relaxation time. At 900 K they hold only for a perfect crystal, since a real one's defects can outnumber so few carriers. At 300 and 600 K the gap is too wide for the sums to give them.", "The highest power factor is sought among the dopings of 10¹⁷ to 10²¹ per cm³ that give the coefficient the carriers' own sign, and leave the Fermi level within 0.5 eV of the gap. At 600 and 900 K it is still rising at one of those limits. At 300 K its coefficient is under 100 μV/K in size, so the carriers' own conduction of heat would leave a poor thermoelectric.", "The remaining notes are on the crystal's structure and ground state.", "Learned potentials relaxed some other structures of this formula and put them higher, and DFT didn't calculate them, so one may still be lower.", "At its size, the gap in r²SCAN is typically 20 to 40% too narrow, by our tests, and can be under half the real one."]}, "run_times": {"this_property": ["r²SCAN+SOC single point with band energies, 4 runs (4 atoms, 294 k-points): from 10 s (bands at 13 k-points) to 17 s (bands at 30 k-points) on 4 vCPUs, summing to 55 s.", "r²SCAN+SOC single point with band energies, 2 runs (4 atoms, 294 k-points): 10 s (bands at 138 k-points) and 14 s (bands at 176 k-points) on 16 vCPUs (AMD EPYC).", "Gaussian-process model of a hybrid's correction to the bands, 3 runs: 1 to 2 s each on 4 vCPUs (AMD EPYC), summing to 4 s.", "HSE06+SOC single point with band energies, 2 runs (4 atoms, 108 k-points, light settings): 2.9 min (bands at 20 k-points) and 3.9 min (bands at 27 k-points) on 16 vCPUs (AMD EPYC).", "BoltzTraP2, band interpolation and Boltzmann transport (4 atoms, 4 bands, 347 irreducible k-points): 5 s on 4 vCPUs (AMD EPYC).", "BoltzTraP2, band interpolation and search for valleys (4 atoms, 4 bands, 347 irreducible k-points): 4 s on 4 vCPUs (AMD EPYC).", "Together these used 2.0 vCPU-hours."]}}